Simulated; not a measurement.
{"formula": "CdBeS2", "space_group": "Pna2_1", "property": "Bader charges", "method": {"name": "r²SCAN, with Bader's analysis of the density", "program": "our DFT code", "known_error": "In our tests on over 100 crystals, our DFT code's and VASP's mean charges of an element differed by 0.01 e in the median, and by about 0.3 e at most, in perchlorates, where our DFT code's match a calculation with all the electrons."}, "notes": ["A Bader charge is not an oxidation state: in a salt it's usually smaller, and in an alloy it also counts how the atoms share the space.", "Our own script averages the atoms' charges, and gives any maximum of the density on a bond between two like atoms of a non-metal or metalloid to those atoms.", "The remaining notes are on the crystal's structure and ground state.", "The gap in r²SCAN is typically 20 to 30% too narrow, by our tests."], "values": {"mean_charges_e": {"Cd": 0.94, "Be": 1.68, "S": -1.31}, "mean_basin_volumes_Å3": {"Cd": 19.1, "Be": 2.1, "S": 27.6}}, "structure": {"cell": {"a": 6.443, "b": 7.657, "c": 6.196}, "sites": [["Cd", "4a", 0.0892, 0.1223, 0], ["Be", "4a", 0.0707, 0.6257, 0.0008], ["S", "4a", 0.0502, 0.596, 0.6592], ["S", "4a", 0.1111, 0.1543, 0.5927]], "relaxed_in": "r²SCAN", "starting_structure": "a calculated one from the Alexandria database"}, "ground_state": {"method": "r²SCAN", "program": "our DFT code", "energy_above_hull_meV_per_atom": 31, "magnetic_order": "none"}, "run_times": {"this_property": ["Our DFT code, r²SCAN single point with Bader charges (16 atoms, 120 k-points): 30 s on 4 vCPUs (AMD EPYC)."]}}